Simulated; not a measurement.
{"formula": "Au7Ga3Sn", "space_group": "C2/m", "property": "electric field gradients and quadrupole couplings", "method": {"name": "r²SCAN", "program": "dft", "known_error": "These runs use's own PAW data, which differ from the ground state's."}, "notes": ["The gradients are for atoms at rest. Vzz is the tensor's principal value of largest size. A coupling is the size of eQVzz/h, for the isotope's tabulated quadrupole moment Q (Stone, IAEA, INDC(NDS)-0833, 2021). A site's number counts its element's sites in the structure's order.", "Spin–orbit coupling is left out, which can move the gradients at and beside Au and Sn. In our tests it moved some heavy elements' by next to nothing, and Bi's in Bi₂Se₃ by over half."], "caution": "Some of these results are doubtful; see the notes after them.", "values": {"sites": {"Au1": {"Vzz_1e21_V_per_m2": 12.2, "asymmetry": 0.45, "Vzz_axis": "at 90° to its shortest bond (to Ga)", "isotope": "197Au", "quadrupole_coupling_size_MHz": 161, "highest_NQR_line_MHz": 83.1}, "Au2": {"Vzz_1e21_V_per_m2": 18.3, "asymmetry": 0.79, "Vzz_axis": "at 86° to its shortest bond (to Ga)", "isotope": "197Au", "quadrupole_coupling_size_MHz": 243, "highest_NQR_line_MHz": 133}, "Au3": {"Vzz_1e21_V_per_m2": -17.5, "asymmetry": 0.66, "Vzz_axis": "towards a neighbouring Au", "isotope": "197Au", "quadrupole_coupling_size_MHz": 232, "highest_NQR_line_MHz": 124}, "Ga1": {"Vzz_1e21_V_per_m2": -12.3, "asymmetry": 0.39, "isotope": "69Ga", "quadrupole_coupling_size_MHz": 50.9, "highest_NQR_line_MHz": 26.1}, "Ga2": {"Vzz_1e21_V_per_m2": 10.0, "asymmetry": 0.13, "isotope": "69Ga", "quadrupole_coupling_size_MHz": 41.4, "highest_NQR_line_MHz": 20.8}, "Sn": {"Vzz_1e21_V_per_m2": -24.7, "asymmetry": 0.64}}}, "structure": {"cell": {"a": 8.821, "b": 8.11, "c": 6.064, "beta": 101.94}, "sites": [["Au", "2a", 0, 0, 0], ["Au", "4i", 0.2891, 0, 0.7822], ["Au", "8j", 0.2235, 0.3286, 0.7227], ["Ga", "2d", 0, 0.5, 0.5], ["Ga", "4g", 0, 0.3108, 0], ["Sn", "2c", 0, 0, 0.5]], "relaxed_in": "r²SCAN", "starting_structure": "a calculated one from the Alexandria database"}, "ground_state": {"method": "r²SCAN", "program": "dft", "energy_above_hull_meV_per_atom": 109, "magnetic_order": "none"}, "notes_on_the_results": {"notes": ["By Löwdin's projections in the DFT code, Au1's d orbitals hold 9.67 electrons, and dxy + dx²−y² − (dxz + dyz)/2 − dz² is −0.04, with z along the axis of Vzz; Au2's d orbitals hold 9.63 electrons, and dxy + dx²−y² − (dxz + dyz)/2 − dz² is −0.11, with z along the axis of Vzz; Au3's d orbitals hold 9.68 electrons, and dxy + dx²−y² − (dxz + dyz)/2 − dz² is +0.04, with z along the axis of Vzz. These counts move charge from anions to cations, so they compare only between sites with like neighbours, and to about 0.03 electron. A positive imbalance makes Vzz more positive, but uneven p orbitals, which aren't counted, often outweigh it.", "The gradient at Au1, Au2 and Au3 is less sure than the known error says. Those of linear gold(I) were 11 to 38% too small, and those of square-planar gold(III) up to 1.9 mm/s off, most of all where the measured one is near zero.", "At Ga1, Ga2 and Sn, a coarser mesh of k-points may change the gradient by up to a quarter, or by 0.04 × 10²¹ V/m² where it is small."]}, "run_times": {"this_property": ["r²SCAN single point with electric field gradients (11 atoms, 864 k-points): 55 s on 16 vCPUs (Intel Xeon).", "r²SCAN single point with electric field gradients on a coarser k-mesh as a check (11 atoms, 420 k-points): 1.8 min on 4 vCPUs (Intel Xeon).", "r²SCAN single point (11 atoms, 420 k-points): 28 s on 16 vCPUs (Intel Xeon).", "Together these used 29 vCPU-minutes."]}}